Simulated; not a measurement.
{"formula": "Y2RhAs2", "space_group": "P6_3/mmc", "property": "electric field gradients and quadrupole couplings", "method": {"name": "r²SCAN", "program": "dft", "known_error": "In our tests on 74 crystals, 83 quadrupole couplings of various elements lay typically 10% from the measured ones, and within 25% four times in five, though small ones can be far off."}, "notes": ["The gradients are for atoms at rest. Vzz is the tensor's principal value of largest size. A coupling is the size of eQVzz/h, for the isotope's tabulated quadrupole moment Q (Stone, IAEA, INDC(NDS)-0833, 2021). A site's number counts its element's sites in the structure's order."], "caution": "Some of these results are doubtful; see the notes after them.", "values": {"sites": {"Y": {"Vzz_1e21_V_per_m2": -0.97, "asymmetry": 0.0}, "Rh": {"Vzz_1e21_V_per_m2": 3.76, "asymmetry": 0.0}, "As1": {"Vzz_1e21_V_per_m2": 0.96, "asymmetry": 0.0, "Vzz_axis": "along c", "isotope": "75As", "quadrupole_coupling_size_MHz": 7.23, "highest_NQR_line_MHz": 3.62}, "As2": {"Vzz_1e21_V_per_m2": -2.61, "asymmetry": 0.0, "Vzz_axis": "along c", "isotope": "75As", "quadrupole_coupling_size_MHz": 19.7, "highest_NQR_line_MHz": 9.83}}}, "structure": {"cell": {"a": 4.158, "c": 14.663}, "sites": [["Y", "4f", "1/3", "2/3", 0.6149], ["Rh", "2b", 0, 0, 0.25], ["As", "2a", 0, 0, 0], ["As", "2c", "1/3", "2/3", 0.25]], "relaxed_in": "r²SCAN", "starting_structure": "a calculated one from the Alexandria database"}, "ground_state": {"method": "r²SCAN", "program": "dft", "energy_above_hull_meV_per_atom": 92, "magnetic_order": "none"}, "notes_on_the_results": {"notes": ["By Löwdin's projections, As1's p orbital along the axis of Vzz holds 1.35 electrons, and the two across it 1.38 each on average; As2's p orbital along the axis of Vzz holds 1.38 electrons, and the two across it 1.23 each on average. These counts move charge from anions to cations, so they compare only between sites with like neighbours, and to about 0.03 electron. In our tests an imbalance of under 0.2 electron followed the gradient poorly.", "At Y and Rh, a coarser mesh of k-points may change the gradient by up to a quarter, or by 0.04 × 10²¹ V/m² where it is small."]}, "run_times": {"this_property": ["r²SCAN single point with electric field gradients (10 atoms, 2,400 k-points): 26 s on 16 vCPUs (Intel Xeon).", "r²SCAN single point with electric field gradients (10 atoms, 1,125 k-points): 27 s on 4 vCPUs (Intel Xeon).", "r²SCAN single point (10 atoms, 576 k-points): 41 s on 4 vCPUs (Intel Xeon).", "Together these used 11 vCPU-minutes."]}}